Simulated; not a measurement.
{"formula": "Ca6Au5Sb", "space_group": "Immm", "property": "Mössbauer parameters", "of": {"nucleus": "121Sb"}, "method": {"name": "r²SCAN", "program": "dft", "known_error": "In our tests its isomer shifts missed 16 measured ones by 0.5 mm/s on average, and its quadrupole couplings missed 83 measured ones of various elements, three of them Sb's, by 10% in the median."}, "notes": ["The parameters are for atoms at rest. Velocities are for the γ ray of 37.13 keV. The coupling is eQVzz, for the ground level's tabulated quadrupole moment Q of −543 mb (Stone, IAEA, INDC(NDS)-0833, 2021).", "The isomer shift is against InSb, from the density at the nucleus by a straight line that is fitted to the measured shifts of 16 sites. In our tests that line put InSb itself at +0.47 mm/s, and not at zero. How well it ranks similar crystals hasn't been tested.", "Spin–orbit coupling is left out, which can move the gradients at and beside Au and Sb. In our tests it moved some heavy elements' by next to nothing, and Bi's in Bi₂Se₃ by over half."], "caution": "Some of these results are doubtful; see the notes after them.", "structure": {"cell": {"a": 5.106, "b": 7.378, "c": 15.549}, "sites": [["Ca", "4g", 0, 0.243, 0], ["Ca", "8l", 0, 0.2526, 0.3312], ["Au", "2b", 0, 0.5, 0.5], ["Au", "4i", 0, 0, 0.1648], ["Au", "4j", 0.5, 0, 0.327], ["Sb", "2c", 0.5, 0.5, 0]], "relaxed_in": "r²SCAN", "starting_structure": "a calculated one from the Alexandria database"}, "values": {"sites": {"Sb": {"isomer_shift_mm_per_s": 0.75, "quadrupole_coupling_mm_per_s": 1.23, "Vzz_1e21_V_per_m2": -2.8, "asymmetry": 0.17, "Vzz_axis": "along b"}}}, "ground_state": {"method": "r²SCAN", "program": "dft", "energy_above_hull_meV_per_atom": 53, "magnetic_order": "none"}, "notes_on_the_results": {"notes": ["At Sb, a coarser mesh of k-points changes the quadrupole coupling by 0.10 mm/s.", "By Löwdin's projections, Sb's valence shell holds 1.58 s and 4.17 p electrons, of which the p orbital along the axis of Vzz holds 1.40 electrons, and the two across it 1.39 each on average. These counts move charge from anions to cations, so they compare only between sites with like neighbours, and to about 0.03 electron. In our tests an imbalance of under 0.2 electron followed the gradient poorly. In a few test crystals an s electron was worth about −19 mm/s of shift, and a p electron +1."]}, "run_times": {"this_property": ["r²SCAN single point with electric field gradients, 2 runs (12 atoms): 19 s (648 k-points) and 19 s (320 k-points) on 16 vCPUs (AMD EPYC).", "r²SCAN single point (12 atoms, 320 k-points): 16 s on 16 vCPUs (AMD EPYC).", "Together these used 14 vCPU-minutes."]}}